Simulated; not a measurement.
{"title": "HCl breaking the Si–Ge back bond of (*Ge)₂(*GeH)SiH, on Si₀.₅Ge₀.₅(100)-(2×1), with one H on each dimer atom, at site 4", "sort": "cleavage of a back bond", "process": "chemical etching, by neutral molecules or atoms in a vacuum, with no ions, light or solvent", "equation": "(*Ge)₂(*GeH)SiH + HCl(g) → (*Ge)(*GeH)SiHCl + *GeH", "notation": "A star marks an atom that is bound to the rest of the solid, a dot a dangling bond, and (g) one molecule or atom in the gas.", "surface": "Si₀.₅Ge₀.₅(100)-(2×1), with one H on each dimer atom.", "molecules": ["HCl, hydrogen chloride"], "series": [{"series": "A molecule breaks one of a surface atom's bonds (the proton's relay: none; the surface: Si₀.₅Ge₀.₅(100)-(2×1), with one H on each dimer atom; the site: 4; the bond: to *Ge (a back bond); the atom's end groups: H; the atom's bonds to the solid: 3)", "what_changes": "the etchant", "here": "HCl"}, {"series": "A molecule breaks one of a surface atom's bonds (the etchant: HCl; the proton's relay: none; the surface: Si₀.₅Ge₀.₅(100)-(2×1), with one H on each dimer atom; the site: 4; the atom's end groups: H; the atom's bonds to the solid: 3; the kind of bond: one to the solid)", "what_changes": "the bond", "here": "to *Ge (a back bond)"}, {"series": "A molecule breaks one of a surface atom's bonds (the etchant: HCl; the proton's relay: none; the atom's end groups: H; the atom's bonds to the solid: 3; the kind of bond: one to the solid)", "what_changes": "the surface and its site, and where an atom has unlike bonds the one that breaks", "here": "Si₀.₅Ge₀.₅(100)-(2×1), with one H on each dimer atom; site 4; (*Ge)₂(*GeH)SiH; bond to *Ge (a back bond)"}], "method": {"slab": "The slab was cut from the bulk crystal, with 7 atomic layers and an H-capped back. The lowest 2 layers and their H are held. For this record DFT relaxed all but the 32 held atoms of the slab's 80 (Ge₂₈Si₂₈H₂₄), in a periodic cell of 11.07 by 11.07 Å at 90° (1.22 nm²) that is 25 Å high. The cell's sides and the held atoms' places were set beforehand, with our DFT code, another plane-wave PAW code.", "dft": "Plane-wave PAW DFT in VASP 6.6.1, with a cutoff of 500 eV, a 2×2 mesh of k-points shifted from Γ by 0.5 and 0.5 of a step, Gaussian smearing of 0.01 eV and a dipole correction. Each gas is one molecule in a box, at the same cutoff. The PAW datasets are VASP's Cl_h, Ge_GW, Ge_d, H_GW and Si, whose projectors are applied in real space on slabs. Of an element's two, the one with the d shell as valence is for its atoms in the bonds that the search named, those that leave, those bound to N, O or F before the step, and a gas's. Structures were converged on r²SCAN+rVV10's own forces, to 0.03 eV/Å unless a doubt says otherwise, by our optimiser, in which a learned potential only chooses the next point. A few later relaxations took BFGS steps instead. Each energy is then a single point from a fresh start, with its total moment held at a whole number. Where a closed shell on a slab had orbitals that polarise easily, or a narrow gap, a start with opposed moments was tried too, and a triplet if that won, if the gap was narrow or, in r²SCAN+rVV10, if one atom had filled and empty levels close together. A molecule with a small gap was tried at other total moments. Other methods began from r²SCAN+rVV10's moments, and on a slab kept an open shell's total. The lowest state is given, and that search can miss a lower one. The values in HSE06-D3(BJ), rev-vdW-DF2 and RPBE are such single points on r²SCAN+rVV10's structures, and not those methods' own minima or saddles. RPBE has no dispersion term, so can put a state that dispersion binds, as it does a large adsorbed molecule, far too high. Short launches in RPBE start each run, seed its spins, and print the charges of r²SCAN+rVV10's orbitals, which they then hold still. Their energies and forces, of which VASP can warn, aren't used. HSE06's exact exchange is on VASP's coarser grid (PRECFOCK = Fast), which by an estimate puts about 1% of such cases off by 0.02 to 0.05 eV, or over 10% of a small value.", "search": "Paths were searched with the potential PET-MAD (PET-MAD-S 1.6, learned from r²SCAN without spin), with D3(BJ) added. From 2 choices of reacting atoms it relaxed 290 poses with the bonds half made, tried to climb from 8 of them to saddles, and drove the bonds from 30 other starts, and found 14 paths, repeats included. 3 of the lowest paths were then tried in DFT. The record gives one that runs downhill from the gas if there is one, and otherwise the lowest, preferring those without side reactions. Each saddle has a negative curvature in DFT, and was followed down on both sides. A lower path, or another reaction altogether, may exist. Any barrier between the gas and the path's start wasn't searched for in DFT. Beside those counts, a second search from 24 new starts, with another learned potential, offered DFT two further paths. The path that is given came from it. The lowest product was also sought by a second search, from new starts.", "clusters": "A value “on a cluster” is the slab's in HSE06-D3(BJ), plus the named method's less HSE06-D3(BJ)'s on H17ClGe6Si3, which is cut from each structure around the reacting atoms, with H on its 12 cut bonds. A gas is its own cluster. Those runs are PySCF's, all-electron and scalar-relativistic (X2C), with density fitting and no counterpoise correction. The functionals are in x2c-TZVPPall with added diffuse functions, and the VV10 and rVV10 terms are evaluated on densities that were converged without them. Whatever the cluster leaves out, such as most of a molecule's binding by dispersion, stays the hybrid's. As a test of the cut, the change from r²SCAN+rVV10 to HSE06-D3(BJ) in the barrier differs by 0.01 eV between cluster and slab, or 1% of that value. In six steps of deposition, ωB97M-V's values on a cluster lay a mean 0.07 eV (6%) from its values on the whole slab in our DFT code, mostly binding more, and 0.19 eV (25%) for one adsorption.", "zero_point_terms": "They are harmonic, from the vibrations of 12 atoms at and around the reacting bonds, with all the others held. DFT's are from central differences of 0.03 Å, which soften the turning of an X–H, so that a free H₂'s or HF's reads up to about 200i cm⁻¹. "}, "known_errors": ["Where 17 saddles from the same search were set against experiments, mostly for small molecules on silicon and metals, r²SCAN+rVV10's energy from the gas was off by 0.38 eV on average (70% of their mean size), and too low in 16. Against seven measured activation energies of eliminations from silanes, halodisilanes and germanes in the gas, r²SCAN+rVV10 with zero-point terms was off by 0.18 eV on average (8%), and missed our mark on the changes between like reactions (0.28 eV off, or about 100% of their mean size). On those molecules ωB97M-V (7%) and CCSD(T) (5%) met our marks. The highest step of one atom's removal didn't predict the measured activation energies of eight whole etches of Si and SiO₂, and missed our mark. Three of those, all by halogens or their atoms, had a stage for which no path to a stable product was found, and the other five were off by 0.8 eV on average (about 80%). These checks, and any counts of repeated searches, are from calculations in our DFT code, another code. The quickest 26 of 28 steps that were searched afresh in both codes had the same sort of outcome, though in one a search found only a part of the path. Their r²SCAN+rVV10 barriers and other energies differed by a mean 0.018 eV (under 2%), and by at most 0.05 eV but for two reaction energies (0.13 and 0.28 eV), whose searches probably found different products. The other 2 weren't compared.", "In a random 44 steps with a whole barrier, a harder search from another seed moved that by a mean 0.04 eV (3%), and lowered no highest saddle by over 0.05 eV, but in two it found only a barrier 0.3 or 0.5 eV (5 or 48%) higher. Of eight with a partial or stray path, it lowered one by 1.05 eV (75% of those barriers' mean). Of 11 with no barrier, it gave a saddle in one. ", "Energies are electronic ones, extrapolated to no smearing, with no zero-point, thermal or entropy terms and no spin–orbit coupling. They hold for this slab and coverage, and the slab's size wasn't varied for this case."], "doubts": ["The alloy is one random arrangement, with each layer half Ge and every dimer Si–Ge, whereas Ge gathers at a real face.", "Some of these results are doubtful; see the notes after them."], "reacting_bonds": {"mechanism_searched": "The reacting Si atom gains Cl, and the Ge atom from which it parts gains H.", "site_and_mechanism": "directly", "bonds_to_form": ["Si53–Cl81", "Ge46–H82"], "bonds_to_break": ["Cl81–H82", "Si53–Ge46"]}, "outcome": "One saddle was found on the path.", "values": [{"quantity": "barrier", "definition": "The energy of the saddle less that of the path's start.", "eV": {"r²SCAN+rVV10": 1.38, "HSE06-D3(BJ)": 1.48, "rev-vdW-DF2": 1.27, "RPBE": 1.59, "ωB97M-V on a cluster": 1.57}, "agreement": "The slab's 3 methods with dispersion span 0.21 eV, or 15% of r²SCAN+rVV10's value.", "zero_point_term_to_add_eV": {"r²SCAN+rVV10": -0.05}}, {"quantity": "saddle's energy from the gas", "definition": "The energy of the saddle less that of the reactants apart. It's negative where the saddle lies below the gas's level.", "eV": {"r²SCAN+rVV10": 1.18, "HSE06-D3(BJ)": 1.24, "rev-vdW-DF2": 1.07, "RPBE": 1.73, "ωB97M-V on a cluster": 1.36}, "agreement": "The slab's 3 methods with dispersion agree on the sign, and span 0.17 eV, or 14% of r²SCAN+rVV10's value. RPBE, without dispersion, has the same sign as r²SCAN+rVV10.", "zero_point_term_to_add_eV": {"r²SCAN+rVV10": -0.02}}, {"quantity": "reverse barrier", "definition": "The energy of the saddle less that of the path's end.", "eV": {"r²SCAN+rVV10": 1.22, "HSE06-D3(BJ)": 1.25, "rev-vdW-DF2": 1.06, "RPBE": 1.31, "ωB97M-V on a cluster": 1.41}, "agreement": "The slab's 3 methods with dispersion span 0.19 eV, or 16% of r²SCAN+rVV10's value.", "zero_point_term_to_add_eV": {"r²SCAN+rVV10": -0.08}}, {"quantity": "largest rise", "definition": "Each method's own largest rise from one state to a later one, between the reactants and the products, among the states that it calculated. In r²SCAN+rVV10 it's from the path's start to the saddle.", "eV": {"r²SCAN+rVV10": 1.38, "HSE06-D3(BJ)": 1.48, "rev-vdW-DF2": 1.27, "RPBE": 1.73, "ωB97M-V on a cluster": 1.57}, "agreement": "The slab's 3 methods with dispersion span 0.21 eV, or 15% of r²SCAN+rVV10's value.", "zero_point_term_to_add_eV": {"r²SCAN+rVV10": -0.05}}, {"quantity": "adsorption energy", "definition": "The energy of the path's start less that of the reactants apart. It's negative where the gas binds, before it reacts. Only places near the reacting sites were searched.", "eV": {"r²SCAN+rVV10": -0.2, "HSE06-D3(BJ)": -0.25, "rev-vdW-DF2": -0.2, "RPBE": 0.14, "ωB97M-V on a cluster": -0.21}, "agreement": "The slab's 3 methods with dispersion agree on the sign, and span 0.05 eV, or 25% of r²SCAN+rVV10's value. RPBE, without dispersion, has the opposite sign to r²SCAN+rVV10.", "zero_point_term_to_add_eV": {"r²SCAN+rVV10": 0.03}}, {"quantity": "reaction energy", "definition": "The energy of the path's end less that of the reactants apart. It's negative where the step releases energy. The product is the minimum in which this path ends, and may not be the lowest.", "eV": {"r²SCAN+rVV10": -0.04, "HSE06-D3(BJ)": -0.02, "rev-vdW-DF2": 0.0, "RPBE": 0.42, "ωB97M-V on a cluster": -0.05}, "agreement": "The slab's 3 methods with dispersion span 0.04 eV. RPBE, without dispersion, has the opposite sign to r²SCAN+rVV10.", "zero_point_term_to_add_eV": {"r²SCAN+rVV10": 0.05}}, {"quantity": "reaction energy to the lowest product found", "definition": "The same equation's energy, to the lowest product found, which was built from another form of it by exchanging the places of unlike groups on one or two atoms, and relaxed by DFT. No path to that product was calculated. This case's series take this value. Its route or site: directly. In it Ge45 is bonded to H82, Si37, Si40 and Ge52; Si53 is bonded to H77, Cl81, Ge50 and Ge46; Cl81 is bonded to Si53; H82 is bonded to Ge45.", "eV": {"r²SCAN+rVV10": -0.27, "HSE06-D3(BJ)": -0.23, "rev-vdW-DF2": -0.28, "RPBE": 0.15}, "agreement": "The slab's 3 methods with dispersion agree on the sign, and span 0.05 eV, or 19% of r²SCAN+rVV10's value. RPBE, without dispersion, has the opposite sign to r²SCAN+rVV10."}], "rate_constants": {"about": "log₁₀ of rates in s⁻¹ over one saddle at one site, by harmonic transition-state theory. Each takes its method's energies, and r²SCAN+rVV10's quantum vibrations of the atoms that the zero-point terms cover, with those under 50 cm⁻¹ raised to that. The spread is that of the methods with dispersion. It isn't the whole error, since tunnelling, other paths, anharmonic motion and the other atoms' entropy are left out. None is given where a barrier is too low for the theory, or from a molecule that the method binds by under 3kT. They haven't been checked against measurements, and aren't rates of growth or etching.", "tables": [{"of": "From the gas over the saddle. It's for a free site and an ideal gas at 1 Torr, and holds while adsorbed molecules mostly desorb again. None is given where they would mostly fill the site.", "rates": [{"celsius": 25, "log10_per_second": {"r²SCAN+rVV10": -16.4, "HSE06-D3(BJ)": -17.4, "rev-vdW-DF2": -14.6, "RPBE": -25.7, "ωB97M-V on a cluster": -19.5}, "spread_in_decades": 4.9}, {"celsius": 250, "log10_per_second": {"r²SCAN+rVV10": -7.9, "HSE06-D3(BJ)": -8.5, "rev-vdW-DF2": -6.9, "RPBE": -13.2, "ωB97M-V on a cluster": -9.7}, "spread_in_decades": 2.8}, {"celsius": 600, "log10_per_second": {"r²SCAN+rVV10": -3.3, "HSE06-D3(BJ)": -3.6, "rev-vdW-DF2": -2.7, "RPBE": -6.5, "ωB97M-V on a cluster": -4.4}, "spread_in_decades": 1.7}]}, {"of": "From the path's start over the saddle. The molecule can desorb instead, so this doesn't rank gases by how readily they react.", "rates": [{"celsius": 25, "log10_per_second": {"r²SCAN+rVV10": -10.3, "HSE06-D3(BJ)": -12.0, "rev-vdW-DF2": -8.5, "RPBE": null, "ωB97M-V on a cluster": -13.5}, "spread_in_decades": 5.0}, {"celsius": 250, "log10_per_second": {"r²SCAN+rVV10": -0.7, "HSE06-D3(BJ)": -1.7, "rev-vdW-DF2": 0.3, "RPBE": null, "ωB97M-V on a cluster": -2.5}, "spread_in_decades": 2.8}]}, {"of": "Backwards from the path's end over the saddle.", "rates": [{"celsius": 25, "log10_per_second": {"r²SCAN+rVV10": -6.6, "HSE06-D3(BJ)": -7.1, "rev-vdW-DF2": -3.9, "RPBE": -8.0, "ωB97M-V on a cluster": -9.8}, "spread_in_decades": 5.9}, {"celsius": 250, "log10_per_second": {"r²SCAN+rVV10": 2.0, "HSE06-D3(BJ)": 1.7, "rev-vdW-DF2": 3.5, "RPBE": 1.1, "ωB97M-V on a cluster": 0.1}, "spread_in_decades": 3.4}, {"celsius": 600, "log10_per_second": {"r²SCAN+rVV10": 6.5, "HSE06-D3(BJ)": 6.3, "rev-vdW-DF2": 7.4, "RPBE": 6.0, "ωB97M-V on a cluster": 5.4}, "spread_in_decades": 2.0}]}]}, "states": {"about": "All of these are r²SCAN+rVV10's, unless a key names another method. An atom's number is its place in the cell, and a bonded neighbour is any atom within about 1.3 times the sum of the covalent radii, which at a saddle can be a mere contact. Energies count from the surface before the step, with any arriving gas far away. An imaginary wavenumber is from DFT's curvature along a direction that the optimiser's model gave, so its size is roughly a lower limit. Stiff vibrations are the harmonic ones above 1300 cm⁻¹, of the atoms around the reacting bonds alone. A slab's gap and edges are those of the whole thin slab at its k-points, surface states and underside included, so they aren't the material's own. Those points omit Γ, so they can overstate even the slab's gap, and serve only to compare states. Where a molecule has no bound empty level, its LUMO is a state of its box. The dipole is the whole cell's, and is positive where its positive end is on top. Bader's charges are left out where their basins were doubtful, and on a slab with covalent bonds between like atoms, where their signs can mislead. Hirshfeld's are on another scale, and are usually several times smaller. ", "in_order": [{"state": "the surface before the step", "is": "a minimum", "lengths_Å": {"Si53–Ge46": 2.38}, "stiff_vibrations_per_cm": [2082, 2085, 2160], "bonded_neighbours_Å": {"Ge46": "Si53 2.38, Ge38 2.44, Ge54 2.44, Ge33 2.46", "Si53": "H77 1.49, Ge46 2.38, Ge45 2.39, Ge50 2.45"}, "hirshfeld_charges_e": {"Ge46": -0.01, "Si53": 0.08}, "gap_eV": {"r²SCAN+rVV10": 1.68, "HSE06-D3(BJ)": 2.07}, "band_edges_from_the_vacuum_eV": {"r²SCAN+rVV10": {"highest_filled": -5.06, "lowest_empty": -3.38}, "HSE06-D3(BJ)": {"highest_filled": -5.27, "lowest_empty": -3.2}}, "dipole_e_Å": 0.01}, {"state": "the arriving gas", "is": "a molecule of HCl", "lengths_Å": {"Cl81–H82": 1.28}, "stiff_vibrations_per_cm": [2979], "bonded_neighbours_Å": {"Cl81": "H82 1.28", "H82": "Cl81 1.28"}, "hirshfeld_charges_e": {"Cl81": -0.11, "H82": 0.11}, "homo_lumo_gap_eV": {"r²SCAN+rVV10": 7.79, "HSE06-D3(BJ)": 8.3}}, {"state": "the path's start", "is": "a minimum", "energy_eV": -0.2, "lengths_Å": {"Si53–Cl81": 4.04, "Ge46–H82": 3.39, "Cl81–H82": 1.29, "Si53–Ge46": 2.38}, "stiff_vibrations_per_cm": [2084, 2091, 2103, 2800], "bonded_neighbours_Å": {"Ge46": "Si53 2.38, Ge38 2.44, Ge54 2.44, Ge33 2.46", "Si53": "H77 1.50, Ge46 2.38, Ge45 2.39, Ge50 2.45", "Cl81": "H82 1.29", "H82": "Cl81 1.29"}, "hirshfeld_charges_e": {"Ge46": -0.01, "Si53": 0.07, "Cl81": -0.05, "H82": 0.08}, "gap_eV": {"r²SCAN+rVV10": 1.68, "HSE06-D3(BJ)": 2.07}, "dipole_e_Å": -0.06}, {"state": "the saddle", "is": "a saddle", "energy_eV": 1.18, "lengths_Å": {"Si53–Cl81": 2.89, "Ge46–H82": 1.75, "Cl81–H82": 1.96, "Si53–Ge46": 2.83}, "angles_deg": {"H82–Cl81–Si53": 33, "Ge46–Si53–Cl81": 74, "Cl81–H82–Ge46": 137, "Si53–Ge46–H82": 33}, "imaginary_wavenumber_per_cm": 403, "stiff_vibrations_per_cm": [1479, 2083, 2107, 2208], "bonded_neighbours_Å": {"Ge46": "H82 1.75, Ge38 2.43, Ge54 2.43, Ge33 2.47, Si53 2.83", "Si53": "H77 1.48, H82 1.65, Ge45 2.38, Ge50 2.44, Ge46 2.83", "Cl81": "none", "H82": "Si53 1.65, Ge46 1.75"}, "hirshfeld_charges_e": {"Ge46": 0.08, "Si53": 0.15, "Cl81": -0.26, "H82": -0.04}, "gap_eV": {"r²SCAN+rVV10": 1.67, "HSE06-D3(BJ)": 2.07}, "dipole_e_Å": -0.27}, {"state": "the path's end", "is": "a minimum", "energy_eV": -0.04, "lengths_Å": {"Si53–Cl81": 2.08, "Ge46–H82": 1.54, "Cl81–H82": 2.6, "Si53–Ge46": 3.6}, "stiff_vibrations_per_cm": [2042, 2075, 2103, 2128], "bonded_neighbours_Å": {"Ge46": "H82 1.54, Ge38 2.41, Ge33 2.42, Ge54 2.43", "Si53": "H77 1.49, Cl81 2.08, Ge50 2.43, Ge45 2.45", "Cl81": "Si53 2.08", "H82": "Ge46 1.54"}, "hirshfeld_charges_e": {"Ge46": 0.04, "Si53": 0.17, "Cl81": -0.1, "H82": -0.09}, "gap_eV": {"r²SCAN+rVV10": 1.77, "HSE06-D3(BJ)": 2.16}, "dipole_e_Å": -0.14}]}, "structures": {"about": "Positions in Å of the reacting groups and the atoms that hold them, with the vacuum along +z. The minima and saddles are r²SCAN+rVV10's. The slab is periodic in its plane, so two bonded atoms may be printed a cell apart.", "the path's start": "Ge33 2.73 5.49 12.64; Ge38 -0.01 8.32 12.38; Ge45 -1.43 4.23 13.85; Ge46 1.30 6.99 13.95; Ge50 -2.28 7.80 15.13; Si53 -0.56 6.06 15.12; Ge54 2.26 8.90 15.15; H77 -0.24 5.65 16.53; Cl81 2.80 5.54 17.32; H82 1.54 5.60 17.04", "the saddle": "Ge33 2.76 5.44 12.64; Ge38 -0.08 8.34 12.36; Ge45 -1.45 4.24 13.86; Ge46 1.39 7.10 13.85; Ge50 -2.34 7.87 15.09; Si53 -0.78 6.01 15.30; Ge54 2.30 8.94 15.16; H77 -0.82 5.75 16.76; Cl81 1.54 4.45 16.05; H82 0.87 6.06 15.16", "the path's end": "Ge33 2.79 5.48 12.55; Ge38 -0.03 8.33 12.34; Ge45 -1.49 4.23 13.99; Ge46 1.41 7.03 13.78; Ge50 -2.40 7.89 15.20; Si53 -1.29 5.83 15.84; Ge54 2.26 8.86 15.13; H77 -2.33 5.30 16.78; Cl81 0.33 5.91 17.14; H82 0.42 6.14 14.55"}, "notes_on_the_results": {"doubts": ["Another proposed path, which might be lower, came to nothing in DFT. It reacted in another way first."]}, "run_times": ["search for the step's paths with the learned potential PET-MAD and D3(BJ), 2 runs (82 atoms): 1,163 to 1,941 s each on 16 vCPUs (AMD EPYC).", "starts for a second search with the learned potential PET-MAD and D3(BJ), 2 runs (82 atoms): 205 to 225 s each on 8 vCPUs (AMD EPYC).", "searches for saddles and their ends with a learned potential, and not DFT, 2 runs (82 atoms): 52 to 67 s each on one shared H100.", "single points on a second search's paths with the learned potential PET-MAD and D3(BJ), 2 runs (82 atoms): 25 to 42 s each on 4 vCPUs (AMD EPYC).", "search for the lowest product with the learned potential PET-MAD and D3(BJ) (82 atoms): 187 s on 16 vCPUs (AMD EPYC).", "first guesses at the step's saddles with the learned potential PET-MAD and D3(BJ) (82 atoms): 215 s on 16 vCPUs (AMD EPYC).", "relaxations with a learned potential, and not DFT (82 atoms): 35 s on one shared H100.", "checks of the proposed structures with the learned potential PET-MAD and D3(BJ) (82 atoms): 25 s on 8 vCPUs (AMD EPYC).", "single points of a molecule or a capped cluster in HSE06-D3(BJ), ωB97M-V, r²SCAN+rVV10, in a triple-zeta basis, in PySCF, 4 runs (25 to 27 atoms): 276 to 432 s each on 16 vCPUs (AMD EPYC, Intel Xeon).", "single points of a molecule or a capped cluster in HSE06-D3(BJ), ωB97M-V, r²SCAN+rVV10, in a triple-zeta basis, in PySCF (2 atoms): 6 s on 8 vCPUs (AMD EPYC)."]}